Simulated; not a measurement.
{"formula": "Sr3Ru2O7", "space_group": "I4/mmm", "property": "magnetic moments under pressure", "method": {"name": "r²SCAN, from cells of slightly less and more volume with the shape and atoms relaxed, at 0 K", "program": "dft", "known_error": "In our tests of r²SCAN on three strongly magnetic metals, the net moment's fall with pressure was within 12% of the measured one in two of them, but three times too small in YFe₂, and in 29 crystals whose d ln m/d ln V was 1 or more, another meta-GGA found no magnetic order in half, and typically differed by a factor of two in the rest."}, "notes": ["The remaining notes are on the crystal's structure and ground state.", "A real form can lie above another if it is made at high pressure or temperature. DFT can also misrank two forms, as r²SCAN puts rutile above anatase, and hcp Co above bcc.", "Without a U, r²SCAN can turn an insulating oxide or halide with moments into a metal.", "r²SCAN can give a metal moments that are too large, or that the real one lacks, and can choose the wrong order."], "caution": "The crystal's structure or ground state is in some doubt; see the notes after the results.", "values": {"log_moment_slope_with_log_volume": 0.2, "hydrostatic_bulk_modulus_GPa": 157}, "structure": {"cell": {"a": 3.942, "c": 20.277}, "sites": [["Sr", "2a", 0, 0, 0], ["Sr", "4e", 0, 0, 0.1837], ["Ru", "4e", 0, 0, 0.4024], ["O", "2b", 0, 0, 0.5], ["O", "4e", 0, 0, 0.3043], ["O", "8g", 0, 0.5, 0.0964]], "relaxed_in": "r²SCAN", "starting_structure": "a calculated one from the Materials Project"}, "ground_state": {"method": "r²SCAN", "program": "dft", "energy_above_hull_meV_per_atom": 6, "magnetic_order": "ferromagnetic", "kind_of_order_is_decided_in_this_method": false}, "notes_on_the_results": {"notes": ["With 2% less and more volume (steps of 0.02 in ln V), and the shape and atoms relaxed, in the same magnetic order, the pressure changes by +3.30 and −2.98 GPa, which is a bulk modulus of 157 GPa. Each 1% of volume changes a by 0.32% and c by 0.37%.", "The integral of the spin density's size, which is 0.35 μB per atom, changes by −0.34% when squeezed and by +0.47% when stretched, so d ln m/d ln V is 0.20. The net moment changes by −0.008 and +0.013 μB per formula unit.", "The remaining notes are on the crystal's structure and ground state.", "The crystal lies 6 meV per atom above another structure of this formula, one from the Materials Project in space group Ccce.", "The magnetic order is undecided, since the lowest states are too close to rank with confidence.", "The ground state leaves out spin–orbit coupling, which is strong on Ru, and can change or remove the moments, and with them the order and any gap."]}, "run_times": {"this_property": ["r²SCAN relaxation in a fixed cell, 5 runs (12 atoms, 675 k-points, spin-polarised): from 37 s to 2.6 min (both of those: 5 steps) on 16 vCPUs, summing to 7.2 min."]}}